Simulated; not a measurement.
{"formula": "Mg4Ta3NbN8", "space_group": "R-3m", "property": "orbital make-up of the electronic states", "method": {"name": "r²SCAN, with Löwdin's projections of the states", "program": "our DFT code", "known_error": "In our tests on 61 crystals, our DFT code and VASP agreed within 0.05 eV on a centre and 1 point on a share nine times in ten, but another choice of orbitals often changes a share by 10 to 60% of itself, and typically moves a centre by 0.1 eV, or by 0.3 for an early metal's d and 0.7 for a metal's p."}, "notes": ["Our DFT code projects the states on free atoms' orbitals, made orthogonal by Löwdin's method, and our own script averages over energy, so counts and shares are approximate.", "A shell's centre is the mean energy of the middle 80% of its filled states, over all its element's atoms, and its marks are the means around their 10% and 90% points. Its count includes its share of the bonds, so a formally empty shell has one too.", "What a shell has below the lowest energy that is counted, as in the 2s bands of N, O and F, is left out, so its count can be short.", "Energies are from the Fermi level, and states are counted down to −12 eV. A shell may have gaps between its marks, so its centre is a mean and needn't be a level. Weight in a distant band can pull a mark far out, and the centre too.", "Densities of states are of both spins, and are converged to about 5%, except beside narrow peaks and in dips. Those at the Fermi level are averaged over about 0.1 eV, so beside a steep edge they take in its tail.", "The rest of the states lies in shells that aren't named, such as most elements' outer s, or in no orbital, as between the atoms. Most metals' empty p shells aren't projected on, so their neighbours' counts and shares take in part of that weight.", "These states are calculated without spin–orbit coupling, which would split Ta 5d."], "values": {"filled_shells": {"Ta 5d": {"electrons_per_atom": 3.0, "centre_eV": -5.04, "lower_mark_eV": -7.6, "upper_mark_eV": -0.6}, "Nb 4d": {"electrons_per_atom": 3.3, "centre_eV": -4.46, "lower_mark_eV": -7.4, "upper_mark_eV": -0.4}, "N 2p": {"electrons_per_atom": 4.5, "centre_eV": -5.01, "lower_mark_eV": -7.3, "upper_mark_eV": -3.0}}, "states_at_the_fermi_level_per_eV_per_atom": 0.28, "mean_states_per_eV_per_atom_in_ranges_from_the_fermi_level": {"−1.5 to 0 eV": 0.16, "−0.3 to 0 eV": 0.26, "0 to 0.3 eV": 0.27, "0 to 1.5 eV": 0.32}, "shares_at_the_fermi_level_percent": {"Ta 5d": 45, "N 2p": 27, "Nb 4d": 22, "the rest": 6}, "states_at_the_fermi_level_per_eV_per_atom_of_its_element": {"Ta 5d": 0.67, "Nb 4d": 0.97, "N 2p": 0.15}}, "structure": {"cell": {"a": 6.095, "c": 15.497}, "sites": [["Mg", "3a", 0, 0, 0], ["Mg", "9e", 0.5, 0, 0], ["Ta", "9d", 0.5, 0, 0.5], ["Nb", "3b", 0, 0, 0.5], ["N", "6c", 0, 0, 0.2472], ["N", "18h", 0.1648, 0.8352, 0.0853]], "relaxed_in": "r²SCAN", "starting_structure": "a calculated one from the Alexandria database"}, "ground_state": {"method": "r²SCAN", "program": "our DFT code", "energy_above_hull_meV_per_atom": 99, "magnetic_order": "none"}, "notes_on_the_results": {"notes": ["Within 1.5 eV of the Fermi level the density of states, per eV and atom and averaged over about 0.1 eV, is highest (0.45) at +0.40 eV. Within 1.5 eV of the Fermi level it is lowest (0.042) at the lower end of that range."]}, "run_times": {"this_property": ["Our DFT code, r²SCAN single point with density of states (16 atoms, 7×7×7 k-mesh, 13×13×13 k-mesh for the density of states): 22 s on 16 vCPUs (AMD EPYC)."]}}